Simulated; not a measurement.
{"formula": "SbO(AsO4)", "space_group": "P2_12_12_1", "property": "surface energy and band edges", "of": {"face": "(0 1 1)", "termination": "O, with O at 0.52 Å, As at 1.17 Å and O at 2.05 Å beneath it as cut"}, "method": {"name": "r²SCAN on a slab, with HSE06 for the band edges that are marked so", "program": "dft", "known_error": "In our tests on ten faces, ionisation energies were on average 0.4 eV off in HSE06 and 0.8 in r²SCAN, and up to 1.1 and 1.7 too low (MgO), and seven faces' affinities 0.3 and 0.4 eV off on average, and up to 0.9 and 1.2; the surface energy is untested."}, "notes": ["The band edges given are the crystal's own.", "The surface stress is rough: in our test on one face of a metal, it went from 0.8 to 1.9 N/m with the mesh and the thickness.", "The cut isn't flat, but goes round some atoms.", "The cut breaks 6.4 Sb–O (1.98 to 1.99 Å) bonds per nm², for the two new faces together.", "The slab is bare and stoichiometric. A learned potential (PET-OMat) chose its cut and starting positions, from which r²SCAN relaxed it, with its middle held. A reconstruction may have been missed.", "The values leave out spin–orbit coupling.", "The remaining notes are on the crystal's structure and ground state.", "The gap in r²SCAN is typically 20 to 30% too narrow, by our tests."], "caution": "Some of these results are doubtful; see the notes after them.", "values": {"surface_energy_J_per_m2": 1.39, "ionisation_energy_eV": 8.88, "electron_affinity_eV": 6.06, "ionisation_energy_hse06_eV": 9.78, "electron_affinity_hse06_eV": 5.81, "work_function_eV": 8.35, "gap_at_face_eV": 0.0, "tensile_surface_stress_averaged_over_directions_N_per_m": -0.4, "outer_atoms_move_out_from_slab_middle_A": {"O": -0.12}}, "structure": {"cell": {"a": 4.923, "b": 8.789, "c": 9.215}, "sites": [["Sb", "4a", 0.1171, 0.152, 0.3972], ["As", "4a", 0.1069, 0.5291, 0.7879], ["O", "4a", 0.0503, 0.5011, 0.9675], ["O", "4a", 0.0797, 0.8243, 0.0283], ["O", "4a", 0.1778, 0.6123, 0.2454], ["O", "4a", 0.1869, 0.0201, 0.8061], ["O", "4a", 0.2226, 0.706, 0.7494]], "relaxed_in": "r²SCAN", "starting_structure": "a calculated one from the Materials Project", "slab": {"atoms": 84, "thickness_A": 19.1, "surface_cell": {"a": 4.92, "b": 12.73, "gamma": 90.0}}}, "ground_state": {"method": "r²SCAN", "program": "dft", "energy_above_hull_meV_per_atom": 0, "magnetic_order": "none"}, "notes_on_the_results": {"notes": ["The face has states of its own at the Fermi level. Moments or a larger reconstruction could open a gap and lower the energy.", "HSE06 was run on a mesh that is coarse for a slab with no gap, so its band edges are less sure.", "The remaining notes are on the crystal's structure and ground state.", "Only estimates put some other structures of this formula higher, so one may still be lower. They rest partly on a stored DFT result in the DFT code's r²SCAN+rVV10, shifted by a fit to the scale of the DFT code's r²SCAN, and partly on a structure that a learned potential relaxed, and DFT didn't."]}, "run_times": {"this_property": ["The learned potential PET-OMat, first guess at the structure, which DFT may not use (28 atoms): 13 s on 4 vCPUs (Intel Xeon).", "The learned potential PET-OMat, screening and relaxations of candidate slabs, 3 runs (at most 128 atoms): from 3.3 min (1 face) to 12 min (13 faces) on 16 vCPUs, summing to 20 min.", "r²SCAN relaxation in a fixed cell, 8 runs (cell with vacuum): from 32 s (56 atoms, 8 k-points, 7 steps) to 3.7 min (84 atoms, 15 k-points, 8 steps) on 16 vCPUs (AMD EPYC), summing to 12 min.", "r²SCAN single point, 12 runs: from 13 s (56 atoms, 6 k-points, cell with vacuum) to 2.7 min (84 atoms, 55 k-points, cell with vacuum) on 16 vCPUs (AMD EPYC), summing to 10 min.", "r²SCAN single point, 2 runs (28 atoms, 45 k-points): 22 to 24 s each on 4 vCPUs (AMD EPYC).", "r²SCAN single point with band energies, 3 runs (84 atoms, cell with vacuum): from 1.8 min (15 k-points, bands at 22 k-points) to 3.4 min (55 k-points, bands at 18 k-points) on 16 vCPUs (AMD EPYC), summing to 7.3 min.", "r²SCAN single point with band energies (28 atoms, 45 k-points, bands at 1 k-point): 26 s on 4 vCPUs (AMD EPYC).", "HSE06 single point with band energies (28 atoms, 45 k-points, bands at 1 k-point): 60 s on 16 vCPUs (AMD EPYC).", "HSE06 single point, 3 runs (56 atoms, cell with vacuum): from 97 s (6 k-points) to 4.0 min (10 k-points) on 16 vCPUs (AMD EPYC), summing to 8.7 min.", "Together these used 16 vCPU-hours.", "These runs were for 4 cuts of its faces together."]}}